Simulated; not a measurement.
{"formula": "K3LiPtO4", "space_group": "C2/c", "property": "band gap", "method": {"name": "HSE06, without phonons or spin–orbit coupling", "program": "dft", "known_error": "In our one test on a magnet of a 4d or 5d metal HSE06's gap was about 2 eV wider than the measured one, and in 44 magnetic insulators of 3d metals it missed by 0.7 eV on average."}, "notes": ["Spin–orbit coupling, which is left out, may change this gap.", "Coordinates of k are in the reciprocal axes of the conventional cell.", "The remaining notes are on the crystal's structure and ground state.", "The magnetic orders were compared without spin–orbit coupling, which is strong on Pt, and can change which is lowest.", "r²SCAN can choose the wrong magnetic order, or give one to a crystal that really has none."], "caution": "Some of these results are doubtful; see the notes after them.", "structure": {"cell": {"a": 10.662, "b": 9.626, "c": 5.852, "beta": 104.22}, "sites": [["K", "4e", 0, 0.092, 0.25], ["K", "8f", 0.1595, 0.4073, 0.4837], ["Li", "4e", 0, 0.7728, 0.25], ["Pt", "4c", 0.25, 0.25, 0], ["O", "8f", 0.0909, 0.3262, 0.0272], ["O", "8f", 0.1541, 0.139, 0.7258]], "relaxed_in": "r²SCAN", "starting_structure": "a calculated one from the Open Quantum Materials Database"}, "values": {"band_gap_eV": 1.53, "gap_type": "direct", "valence_top_at": "zone-boundary point k = (0.5, 0.5, −0.5)", "conduction_bottom_at": "zone-boundary point k = (0.5, 0.5, −0.5)", "least_direct_gap_eV": 1.53, "band_gap_with_spin_orbit_eV": null, "sizes_of_the_largest_moments_within_atomic_spheres_μB": {"Pt": 0.73, "O": 0.35}}, "ground_state": {"method": "r²SCAN", "program": "dft", "energy_above_hull_meV_per_atom": 0, "band_gap_eV": 0.31, "band_gap_with_spin_orbit_eV": 0.39, "magnetic_order": "antiferromagnetic"}, "notes_on_the_results": {"notes": ["HSE06 can hold up moments and open a false gap in a compound of a 4d or 5d metal that is really a metal, as many ruthenates and molybdates are.", "HSE06 with spin–orbit coupling isn't set up here for magnets. The change that the coupling makes in r²SCAN would leave a gap of 1.61 eV, but what it does to this partly filled shell there needn't hold in HSE06."]}, "run_times": {"this_property": ["HSE06 single point with band energies (18 atoms, 30 k-points, bands at 5 k-points, spin-polarised): 56 s on 16 vCPUs (Intel Xeon)."]}}